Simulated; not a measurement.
{"formula": "Cs3Ce3SnS8", "space_group": "R-3m", "property": "plasma frequency and Fermi velocity", "method": {"name": "r²SCAN+rVV10", "program": "The DFT code and BoltzTraP2 26.3.1", "known_error": "In our tests on 28 metals, its plasma frequencies missed the measured ones by 13% in the median and were mostly too high, most of all in the magnets Fe and FeSn, at 1.7 and 2.6 times the measured."}, "notes": ["BoltzTraP2 interpolated the bands from 2410 irreducible k-points. The sums over the Fermi surface are at 300 K, without spin–orbit coupling. The plasma frequency is Drude's, unscreened. All electrons are taken to have one mean free path λ, which isn't calculated. Correlations that make electrons heavier are left out.", "These are the figures of the magnetic order that is given, and can change much with that order.", "Where Ce's 4f states lie at the Fermi level, their correlation can make the real velocity and plasma frequency far lower.", "The remaining notes are on the crystal's structure and ground state.", "r²SCAN leaves the 4f electron of trivalent Ce at the Fermi level, which can make an insulator a metal. A partly filled 4f shell has several states in r²SCAN, and a calculation can end in one that is up to 0.1 eV per atom above the lowest.", "r²SCAN+rVV10 can give a metal moments that are too large, or that the real one lacks, and can choose the wrong order."], "caution": "The crystal's structure or ground state is in some doubt; see the notes after the results.", "structure": {"cell": {"a": 8.247, "c": 24.443}, "sites": [["Cs", "9d", 0.5, 0, 0.5], ["Ce", "9e", 0.5, 0, 0], ["Sn", "3a", 0, 0, 0], ["S", "6c", 0, 0, 0.2713], ["S", "18h", 0.175, 0.825, 0.6074]], "relaxed_in": "r²SCAN+rVV10", "starting_structure": "a calculated one from the Alexandria database"}, "values": {"plasma_frequency_eV": 1.18, "rms_fermi_velocity_1e5_m_per_s": 1.23, "resistivity_times_mean_free_path_1e-16_ohm_m2": 126, "lowest_plasma_frequency_eV": 0.22, "highest_plasma_frequency_eV": 1.43, "resistivity_times_mean_free_path_along_best_axis_1e-16_ohm_m2": 85.1, "resistivity_times_mean_free_path_along_worst_axis_1e-16_ohm_m2": null, "spin_polarisation_of_current_percent": -42}, "ground_state": {"method": "r²SCAN+rVV10", "program": "dft", "energy_above_hull_meV_per_atom": 58, "magnetic_order": "ferromagnetic", "kind_of_order_is_decided_in_this_method": false}, "notes_on_the_results": {"notes": ["The plasma frequency is 1.43 eV in the ab plane and 0.22 along c, with a root mean square of 1.18.", "The resistivity times λ is 85.1 × 10⁻¹⁶ Ω m² in the ab plane and 2700 along c, with a harmonic mean of 126. A product of over 999 isn't given as a value, since it is only rough, and the k-mesh's noise can make it far too low.", "The mean plasma frequency is 0.63 eV for the majority spin and 0.99 eV for the minority spin, which add in squares. In these sums the two spins have 1.08 and 0.05 states per eV and atom, with root-mean-square velocities of 0.67 and 5.17 × 10⁵ m/s. With one relaxation time, the current's spin polarisation is 42%, in favour of the minority spin.", "The remaining notes are on the crystal's structure and ground state.", "The magnetic order is undecided, since the lowest states are too close to rank with confidence.", "The magnetic order is in doubt, since the runs that ranked the orders may have filled the orbitals differently."]}, "run_times": {"this_property": ["r²SCAN+rVV10 single point with band energies, 13 runs (15 atoms, 200 k-points, spin-polarised): from 85 s (bands at 44 k-points) to 3.7 min (bands at 448 k-points) on 16 vCPUs, summing to 34 min.", "BoltzTraP2, band interpolation and Boltzmann transport, 5 runs (15 atoms, 5 bands): from 2 s (44 irreducible k-points) to 26 s (2,410 irreducible k-points) on 4 vCPUs (AMD EPYC), summing to 38 s.", "Together these used 9.2 vCPU-hours."]}}